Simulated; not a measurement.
{"formula": "Ag3RuCl8", "space_group": "C222", "property": "Mössbauer parameters", "of": {"nucleus": "99Ru"}, "method": {"name": "r²SCAN+rVV10", "program": "dft", "known_error": "In our tests its isomer shifts missed 11 measured ones by 0.06 mm/s on average, of a range of 1.9."}, "notes": ["The parameters are for atoms at rest. Velocities are for the γ ray of 89.4 keV. The coupling is eQVzz, for the excited level's tabulated quadrupole moment Q of +231 mb (Stone, IAEA, INDC(NDS)-0833, 2021).", "The hyperfine field rests on the calculated magnetic order, leaves out its orbital and dipolar parts, which can be as large, and isn't given as a value. In our tests on two oxides, with parallel spins, it was 0.9 and 2.9 times the measured one.", "The isomer shift is against Ru metal, from the density at the nucleus by a straight line that is fitted to the measured shifts of 11 sites. Four of those are complex ions, which we calculated in salts of our own choice. We haven't compared this nucleus's calculated couplings with measured ones.", "The gradients are those of the magnetic state, whose order, uneven filling of the orbitals or slight distortion can give a site a gradient or an asymmetry that the structure's symmetry forbids.", "The gradient at Ru depends on how its open d shell is filled, which spin–orbit coupling, left out here, can change. In our tests on four salts of Fe with nearly degenerate d orbitals, the splittings were mostly 1.6 to 3 times too large.", "Where the asymmetry is near 1, the signs and Vzz's axis say little.", "The remaining notes are on the crystal's structure and ground state.", "Without a U, r²SCAN+rVV10 can turn an insulating oxide or halide with moments into a metal.", "r²SCAN+rVV10 can give a metal moments that are too large, or that the real one lacks, and can choose the wrong order."], "caution": "The crystal's structure or ground state is in some doubt; see the notes after the results.", "structure": {"cell": {"a": 6.953, "b": 10.767, "c": 7.678}, "sites": [["Ag", "2a", 0, 0, 0], ["Ag", "4k", 0.25, 0.25, 0.7594], ["Ru", "2d", 0, 0, 0.5], ["Cl", "4g", 0, 0.2314, 0], ["Cl", "4h", 0, 0.2186, 0.5], ["Cl", "8l", 0.2394, -0.0026, 0.7118]], "relaxed_in": "r²SCAN+rVV10", "starting_structure": "a calculated one from the Alexandria database"}, "values": {"sites": {"Ru": {"isomer_shift_mm_per_s": -0.43, "quadrupole_coupling_mm_per_s": 0.8, "Vzz_1e21_V_per_m2": 10.3, "asymmetry": 0.98, "contact_hyperfine_field_T": null}}}, "ground_state": {"method": "r²SCAN+rVV10", "program": "dft", "energy_above_hull_meV_per_atom": 18, "magnetic_order": "ferromagnetic"}, "notes_on_the_results": {"notes": ["At Ru the asymmetry is so near 1 that the quadrupole coupling and Vzz have no sign.", "At Ru the calculation gives a contact hyperfine field of −26.2 T, counted as positive along the crystal's net spin moment.", "By Löwdin's projections, Ru's d orbitals hold 6.63 electrons, and dxy + dx²−y² − (dxz + dyz)/2 − dz² is −0.29, with z along the axis of Vzz. These counts move charge from anions to cations, so they compare only between sites with like neighbours, and to about 0.03 electron. A positive imbalance makes Vzz more positive, but uneven p orbitals, which aren't counted, often outweigh it.", "The remaining notes are on the crystal's structure and ground state.", "Another structure of this formula, one built by analogy with a form of Ag₃PuCl₈, in space group R-3m, lies 17 meV per atom below the crystal.", "The ground state leaves out spin–orbit coupling, which is strong on Ru, and can change or remove the moments, and with them the order and any gap."]}, "run_times": {"this_property": ["r²SCAN+rVV10 single point with electric field gradients, 2 runs (12 atoms, spin-polarised): 40 s (360 k-points) and 2.8 min (700 k-points) on 16 vCPUs.", "r²SCAN+rVV10 single point (12 atoms, 384 k-points, spin-polarised): 58 s on 16 vCPUs (AMD EPYC).", "Together these used 71 vCPU-minutes."]}}